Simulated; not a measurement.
{"title": "Surface group's replacement, on hydroxylated anatase TiO₂(001), with 4.7 terminal OH per nm²: HCOOH replaces a surface OH with O₂CH, releasing H₂O", "sort": "surface group's replacement", "process": "Steps of this sort occur in a surface's treatment before or during atomic layer deposition. These molecules and this surface are one of many combinations that were calculated for comparison, and need not be a working process.", "equation": "OH* + HCOOH → O₂CH* + H₂O", "notation": "A star marks what is bound to the surface.", "surface": "hydroxylated anatase TiO₂(001), with 4.7 terminal OH per nm²", "molecules": ["HCOOH, formic acid", "H₂O, water"], "series": [{"series": "on several surfaces: HCOOH replaces a surface OH with O₂CH, releasing H₂O", "what_changes": "the surface", "here": "hydroxylated anatase TiO₂(001), with 4.7 terminal OH per nm²"}, {"series": "on hydroxylated anatase TiO₂(001), with 4.7 terminal OH per nm²: HY replaces a surface OH with Y, releasing H₂O", "what_changes": "the molecule HY", "here": "HCOOH"}], "method": {"slab": "The slab was cut from the bulk crystal, with 4 trilayers, of which the lowest 2 are held. Split water has opened every third row of its Ti–O–Ti bridges, at places that were sought with the learned potential PET-MAD and ranked in r²SCAN+rVV10. Its back has the same ending, which is held too. The cell has r²SCAN+rVV10's own lattice constants. The spacing of the opened rows is this cell's, and the slab leaves out the real clean face's reconstruction. One OH in six gives no hydrogen bond. For this record DFT relaxed all but the 63 held atoms of the slab's 126 (Ti₃₆H₁₂O₇₈), in a periodic cell of 11.33 by 11.33 Å at 90° (1.28 nm²) that is 27.5 Å high.", "dft": "Plane-wave PAW DFT in our DFT code, with a cutoff of 540 eV (around which the plane waves fade out), a 2×2 mesh of k-points shifted from Γ by 0.5 and 0.5 of a step, Gaussian smearing of 0.01 eV and a dipole correction. Each gas is one molecule in a box, at the same cutoff. Structures were converged on r²SCAN+rVV10's own forces, to 0.03 eV/Å unless a doubt says otherwise, by our optimiser, in which a learned potential only chooses the next point. Each energy is then a single point with a search for lower electronic states, magnetic ones included. The values in HSE06-D3(BJ), rev-vdW-DF2, RPBE and ωB97M-V are such single points on r²SCAN+rVV10's structures, and not those methods' own minima or saddles. RPBE has no dispersion term, so can put a state that dispersion binds, as it does a large adsorbed molecule, far too high.", "search": "Paths were searched with the potential PET-MAD (PET-MAD-S 1.6, learned from r²SCAN without spin), with D3(BJ) added. From 4 choices of reacting atoms it relaxed 224 poses with the bonds half made, tried to climb from 38 of them to saddles, and drove the bonds from 20 other starts, and found 32 paths, repeats included. The choices were of these sorts: in place of an OH bonded to one Ti, with the molecule's hydrogen going straight to the OH; in place of an OH bonded to one Ti, with the acid's other oxygen binding. A second learned potential made 164 further searches for saddles and relaxed 200 poses of the adsorbed gas. The path that is given began as the second potential's proposal. 9 of the lowest paths were then tried in DFT. The record gives one that runs downhill from the gas if there is one, and otherwise the lowest, preferring those without side reactions. Each saddle has a negative curvature in DFT, and was followed down on both sides. A lower path, or another reaction altogether, may exist. Any barrier between the gas and the path's start wasn't searched for in DFT.", "zero_point_terms": "They are harmonic, from the vibrations of 12 atoms at and around the reacting bonds, with all the others held. Each is for r²SCAN+rVV10's own states, and needn't suit a method whose value is between others.", "warnings": "The optimiser's points go through the program's interface for dynamics, which can warn of a trajectory's energy whenever the search jumps to an unrelated structure. A real change of electronic state at a given structure shows against its single point, and is then listed as a doubt."}, "known_errors": ["This sort of step hasn't been checked against measurements. Where 17 of our saddles' energies from the gas were set against experiments, mostly for small molecules on silicon and metals, r²SCAN+rVV10 was off by 0.38 eV on average (70% of their mean size), and too low in 16. On the same structures the error was 0.30 eV (55%) in rev-vdW-DF2, 0.28 eV (51%) in RPBE.", "In 97 random steps of this kind, searched with one potential, a second search with twice the tries found a path more than 0.1 eV lower, or one with no barrier, in 16, where barriers averaged 0.9 eV. Three slower ones hadn't ended, and neither search can find a mechanism that wasn't among its routes.", "On our structures, mostly of non-metals, VASP's single points repeated 133 of r²SCAN+rVV10's barriers to 0.008 eV on average (1% of their mean size), and 159 reaction energies to 0.012 eV (1%). A finer k-mesh moved such values by under 0.01 eV on average (under 1%), and by 0.17 eV at most.", "Energies are electronic ones, extrapolated to no smearing, with no zero-point, thermal or entropy terms and no spin–orbit coupling. They hold for this slab and coverage, and the slab's size wasn't varied for this case."], "doubts": ["Some of these results are doubtful; see the notes after them."], "reacting_bonds": {"site_and_mechanism": "in place of an OH bonded to one Ti, with the molecule's hydrogen going straight to the OH", "bonds_to_form": ["H130–O119", "Ti108–O127"], "bonds_to_break": ["O127–H130"], "bonds_free_to_break_or_stay": ["Ti108–O119"]}, "outcome": "One saddle was found on the path. The path's largest rise is from the adsorbed complex to the products apart.", "values": [{"quantity": "barrier, for a later part of the step", "definition": "The energy of the saddle less that of the adsorbed complex. The path itself starts 0.17 eV above the latter, and no barrier between those two was calculated.", "eV": {"r²SCAN+rVV10": 0.21, "HSE06-D3(BJ)": 0.32, "rev-vdW-DF2": 0.37, "RPBE": 0.73, "ωB97M-V": 0.17}, "agreement": "The slab's 4 methods with dispersion span 0.20 eV, or 95% of r²SCAN+rVV10's value.", "zero_point_term_to_add_eV": {"r²SCAN+rVV10": -0.02}}, {"quantity": "saddle's energy from the gas, for a later part of the step", "definition": "The energy of the saddle less that of the reactants apart. It's negative where the saddle lies below the gas's level.", "eV": {"r²SCAN+rVV10": -0.68, "HSE06-D3(BJ)": -0.56, "rev-vdW-DF2": -0.43, "RPBE": 0.4, "ωB97M-V": -0.61}, "agreement": "The slab's 4 methods with dispersion agree on the sign, and span 0.25 eV, or 37% of r²SCAN+rVV10's value. RPBE, without dispersion, has the opposite sign to r²SCAN+rVV10.", "zero_point_term_to_add_eV": {"r²SCAN+rVV10": 0.02}}, {"quantity": "reverse barrier, for a part of the step", "definition": "The energy of the saddle less that of the path's end.", "eV": {"r²SCAN+rVV10": 0.03, "HSE06-D3(BJ)": -0.03, "rev-vdW-DF2": 0.0, "RPBE": -0.1, "ωB97M-V": -0.01}, "agreement": "The slab's 4 methods with dispersion lie on both sides of zero, and span 0.06 eV.", "zero_point_term_to_add_eV": {"r²SCAN+rVV10": -0.02}}, {"quantity": "largest rise", "definition": "Each method's own largest rise from one state to a later one, between the reactants and the products, among the states that it calculated. In r²SCAN+rVV10 it's from the adsorbed complex to the products apart.", "eV": {"r²SCAN+rVV10": 0.86, "HSE06-D3(BJ)": 0.99, "rev-vdW-DF2": 0.9, "RPBE": 0.87, "ωB97M-V": 0.72}, "agreement": "The slab's 4 methods with dispersion span 0.27 eV, or 31% of r²SCAN+rVV10's value.", "zero_point_term_to_add_eV": {"r²SCAN+rVV10": -0.09}}, {"quantity": "adsorption energy", "definition": "The energy of the adsorbed complex less that of the reactants apart. It's negative where the gas binds, before it reacts. Only places near the reacting sites were searched.", "eV": {"r²SCAN+rVV10": -0.89, "HSE06-D3(BJ)": -0.88, "rev-vdW-DF2": -0.8, "RPBE": -0.33, "ωB97M-V": -0.78}, "agreement": "The slab's 4 methods with dispersion agree on the sign, and span 0.11 eV, or 12% of r²SCAN+rVV10's value. RPBE, without dispersion, has the same sign as r²SCAN+rVV10.", "zero_point_term_to_add_eV": {"r²SCAN+rVV10": 0.04}}, {"quantity": "reaction energy", "definition": "The energy of the products apart less that of the reactants apart. It's negative where the step releases energy. The surface after was relaxed from this path's end, and may not be in its lowest form.", "eV": {"r²SCAN+rVV10": -0.03, "HSE06-D3(BJ)": 0.11, "rev-vdW-DF2": 0.1, "RPBE": 0.53, "ωB97M-V": -0.06}, "agreement": "The slab's 4 methods with dispersion disagree on the sign, and span 0.17 eV.", "zero_point_term_to_add_eV": {"r²SCAN+rVV10": -0.04}}, {"quantity": "reaction energy before anything leaves", "definition": "The energy of the path's end less that of the reactants apart.", "eV": {"r²SCAN+rVV10": -0.71, "HSE06-D3(BJ)": -0.53, "rev-vdW-DF2": -0.43, "RPBE": 0.5, "ωB97M-V": -0.6}, "agreement": "The slab's 4 methods with dispersion agree on the sign, and span 0.28 eV, or 39% of r²SCAN+rVV10's value. RPBE, without dispersion, has the opposite sign to r²SCAN+rVV10.", "zero_point_term_to_add_eV": {"r²SCAN+rVV10": 0.04}}, {"quantity": "desorption energy of what leaves", "definition": "The energy of the products apart less that of the path's end. It includes the surface's relaxation afterwards, and no barrier to it was searched for.", "eV": {"r²SCAN+rVV10": 0.68, "HSE06-D3(BJ)": 0.64, "rev-vdW-DF2": 0.53, "RPBE": 0.04, "ωB97M-V": 0.54}, "agreement": "The slab's 4 methods with dispersion agree on the sign, and span 0.15 eV, or 22% of r²SCAN+rVV10's value. RPBE, without dispersion, has the same sign as r²SCAN+rVV10.", "zero_point_term_to_add_eV": {"r²SCAN+rVV10": -0.09}}], "notes": ["A separate search over sites and conformers found no product of this equation alone that lies more than 0.05 eV below this path's.", "No rate is given, since the barrier or the vibrations that were calculated don't support one."], "states": {"about": "All of these are r²SCAN+rVV10's, unless a key names another method. An atom's number is its place in the cell, and a bonded neighbour is any atom within about 1.3 times the sum of the covalent radii, which at a saddle can be a mere contact. Energies count from the surface before the step, with any arriving gas far away. An imaginary wavenumber is from DFT's curvature along a direction that the optimiser's model gave, so its size is a lower limit. Stiff vibrations are the harmonic ones above 1300 cm⁻¹, of the atoms around the reacting bonds alone. A slab's gap and edges are those of the whole thin slab at its k-points, surface states and underside included, so they aren't the material's own. Those points omit Γ, so they can overstate even the slab's gap, and serve only to compare states. Where a molecule has no bound empty level, its LUMO is a state of its box. The dipole is the whole cell's, and is positive where its positive end is on top.", "in_order": [{"state": "the surface before the step", "is": "a minimum", "lengths_Å": {"Ti108–O119": 1.75}, "stiff_vibrations_per_cm": [3099], "bonded_neighbours_Å": {"Ti108": "O119 1.75, O112 1.81, O96 1.97, O97 1.99, O90 2.03", "O119": "H122 0.99, Ti108 1.75"}, "bader_charges_e": {"Ti108": 2.31, "O119": -1.13}, "gap_eV": {"r²SCAN+rVV10": 3.1, "HSE06-D3(BJ)": 4.25}, "band_edges_from_the_vacuum_eV": {"r²SCAN+rVV10": {"highest_filled": -8.0, "lowest_empty": -4.9}, "HSE06-D3(BJ)": {"highest_filled": -8.79, "lowest_empty": -4.54}}, "dipole_e_Å": 0.01}, {"state": "the arriving gas", "is": "a molecule of CH₂O₂", "lengths_Å": {"O127–H130": 0.97}, "stiff_vibrations_per_cm": [1303, 1405, 1809, 3031, 3708], "bonded_neighbours_Å": {"O127": "H130 0.97, C128 1.34", "H130": "O127 0.97"}, "bader_charges_e": {"O127": -1.15, "H130": 0.59}, "homo_lumo_gap_eV": {"r²SCAN+rVV10": 6.06, "HSE06-D3(BJ)": 7.47}}, {"state": "the adsorbed complex", "is": "a minimum off the path, the lowest that was found with the gas whole, which may lie at another site", "energy_eV": -0.89, "lengths_Å": {"O127–H130": 1.02, "H130–O123": 1.56, "O129–H121": 1.73}, "stiff_vibrations_per_cm": [1410, 1467, 1680, 2752, 3058, 3076], "bonded_neighbours_Å": {"H121": "O116 0.99", "O123": "H126 1.00, Ti106 1.81", "O127": "H130 1.02, C128 1.29", "O129": "C128 1.23", "H130": "O127 1.02"}, "bader_charges_e": {"H121": 0.65, "O123": -1.19, "O127": -1.21, "O129": -1.26, "H130": 0.66, "sum over the atoms from the gas": 0.0}, "gap_eV": {"r²SCAN+rVV10": 3.1, "HSE06-D3(BJ)": 4.26}, "dipole_e_Å": 0.13}, {"state": "the path's start", "is": "a minimum", "energy_eV": -0.73, "lengths_Å": {"H130–O119": 0.98, "Ti108–O127": 3.4, "O127–H130": 1.73, "Ti108–O119": 2.01}, "other_bonds_since_the_reactants": "Ti101–O129 formed"}, {"state": "the saddle", "is": "a saddle", "energy_eV": -0.68, "lengths_Å": {"H130–O119": 0.97, "Ti108–O127": 2.68, "O127–H130": 1.85, "Ti108–O119": 1.99}, "angles_deg": {"O127–H130–O119": 121, "Ti108–O119–H130": 110, "H130–O127–Ti108": 64, "O119–Ti108–O127": 62}, "imaginary_wavenumber_per_cm": 64, "stiff_vibrations_per_cm": [1324, 1407, 1496, 1630, 2069, 2977, 3627], "bonded_neighbours_Å": {"Ti108": "O112 1.70, O96 1.93, O90 1.95, O119 1.99, O97 2.01", "O119": "H130 0.97, H122 1.06, Ti108 1.99", "O127": "C128 1.23", "H130": "O119 0.97"}, "bader_charges_e": {"Ti108": 2.31, "O119": -1.26, "O127": -1.25, "H130": 0.65}, "gap_eV": {"r²SCAN+rVV10": 2.68, "HSE06-D3(BJ)": 3.87}, "dipole_e_Å": 0.36, "other_bonds_since_the_reactants": "Ti101–O129 formed"}, {"state": "the path's end", "is": "a minimum", "energy_eV": -0.71, "lengths_Å": {"H130–O119": 0.97, "Ti108–O127": 2.29, "O127–H130": 1.92, "Ti108–O119": 2.0}, "stiff_vibrations_per_cm": [1372, 1415, 1544, 1595, 1891, 2993, 3726], "bonded_neighbours_Å": {"Ti108": "O112 1.71, O96 1.94, O90 1.99, O119 2.00, O97 2.05, O127 2.29", "O119": "H130 0.97, H122 1.07, Ti108 2.00", "O127": "C128 1.24, Ti108 2.29", "H130": "O119 0.97"}, "bader_charges_e": {"Ti108": 2.32, "O119": -1.24, "O127": -1.25, "H130": 0.63}, "gap_eV": {"r²SCAN+rVV10": 2.89, "HSE06-D3(BJ)": 4.04}, "dipole_e_Å": 0.42, "other_bonds_since_the_reactants": "Ti101–O129 formed"}, {"state": "the surface after the step", "is": "a minimum", "lengths_Å": {"Ti108–O127": 2.05}, "stiff_vibrations_per_cm": [1367, 1421, 1532, 3026], "bonded_neighbours_Å": {"Ti108": "O112 1.68, O96 1.94, O97 1.97, O90 2.01, O127 2.05", "O127": "C128 1.26, Ti108 2.05"}, "bader_charges_e": {"Ti108": 2.29, "O127": -1.24}, "gap_eV": {"r²SCAN+rVV10": 2.88, "HSE06-D3(BJ)": 4.04}, "band_edges_from_the_vacuum_eV": {"r²SCAN+rVV10": {"highest_filled": -7.31, "lowest_empty": -4.43}, "HSE06-D3(BJ)": {"highest_filled": -8.08, "lowest_empty": -4.04}}, "dipole_e_Å": 0.35, "other_bonds_since_the_reactants": "Ti101–O129 formed"}, {"state": "the leaving gas", "is": "a molecule of H₂O", "lengths_Å": {"H130–O119": 0.96}, "stiff_vibrations_per_cm": [1642, 3811, 3913], "bonded_neighbours_Å": {"O119": "H130 0.96, H122 0.96", "H130": "O119 0.96"}, "bader_charges_e": {"O119": -1.13, "H130": 0.57}, "homo_lumo_gap_eV": {"r²SCAN+rVV10": 7.22, "HSE06-D3(BJ)": 7.97}}]}, "structures": {"about": "Positions in Å of the reacting groups and the atoms that hold them, with the vacuum along +z. The slab is periodic in its plane, so two bonded atoms may be printed a cell apart. The minima and saddles are r²SCAN+rVV10's.", "the path's start": "O90 7.53 5.55 13.48; O96 9.43 5.62 15.08; O97 5.62 5.51 15.12; Ti101 7.56 9.48 15.56; Ti108 7.52 5.90 15.39; O112 7.44 7.57 15.56; O119 7.60 5.24 17.28; H122 7.66 4.24 17.36; O127 8.65 7.41 18.22; C128 7.84 8.32 18.34; O129 7.62 9.26 17.48; H130 8.15 5.78 17.89; H131 7.22 8.42 19.25", "the saddle": "O90 7.54 5.54 13.53; O96 9.43 5.72 15.09; O97 5.62 5.47 15.11; Ti101 7.59 9.43 15.50; Ti108 7.55 5.94 15.44; O112 7.20 7.60 15.46; O119 7.45 4.91 17.14; H122 7.34 3.86 17.16; O127 8.71 7.01 17.61; C128 8.38 8.10 18.07; O129 7.98 9.13 17.41; H130 8.08 5.28 17.78; H131 8.42 8.27 19.16", "the path's end": "O90 7.55 5.56 13.58; O96 9.44 5.72 15.09; O97 5.62 5.48 15.12; Ti101 7.58 9.42 15.45; Ti108 7.57 5.98 15.52; O112 7.11 7.63 15.42; O119 7.34 4.80 17.11; H122 7.19 3.74 17.11; O127 8.61 6.83 17.37; C128 8.54 7.97 17.89; O129 8.13 9.04 17.35; H130 7.98 5.07 17.79; H131 8.88 8.07 18.93"}, "notes_on_the_results": {"doubts": ["At the path's start O127–H130 parted already. No saddle was located for that, and one may lie higher."]}, "run_times": ["search for the step's paths with the learned potential PET-MAD and D3(BJ) (131 atoms): 6,477 s on 16 vCPUs (AMD EPYC).", "first guesses at the step's saddles with the learned potential PET-MAD and D3(BJ) (131 atoms): 659 s on 16 vCPUs (AMD EPYC).", "searches for saddles and their ends with a learned potential, and not DFT, 3 runs (131 atoms): 14 to 240 s each on one shared H100.", "turning groups about their bonds, with no energies: 4 s on 4 vCPUs (AMD EPYC).", "relaxations with a learned potential, and not DFT, 2 runs (128 to 131 atoms): 51 to 56 s each on one shared H100.", "checks of the proposed structures with the learned potential PET-MAD and D3(BJ), 2 runs (131 atoms): 119 to 523 s each on 8 vCPUs (AMD EPYC).", "r²SCAN+rVV10 relaxation in our DFT code, with the learned potential PET-MAD choosing the steps, 11 runs (126 to 131 atoms): 74 to 311 s each on 16 vCPUs (AMD EPYC, Intel Xeon).", "r²SCAN+rVV10 single point in our DFT code, with a search for lower electronic states, 14 runs (126 to 131 atoms): 214 to 678 s each on 16 vCPUs (AMD EPYC, AMD EPYC 9755, Intel Xeon).", "r²SCAN+rVV10 relaxation of a molecule in our DFT code, with the learned potential PET-MAD choosing the steps, 2 runs (3 to 5 atoms): 10 to 24 s each on 8 vCPUs (AMD EPYC).", "r²SCAN+rVV10 single point of a molecule in our DFT code, with a search for lower electronic states, 2 runs (3 to 5 atoms): 13 to 16 s each on 8 vCPUs (AMD EPYC).", "r²SCAN+rVV10 search for saddles and their ends in our DFT code, with the learned potential PET-MAD choosing the steps (131 atoms): 3,154 s on 16 vCPUs (AMD EPYC).", "search for the lowest product with the learned potential PET-MAD and D3(BJ) (131 atoms): 543 s on 16 vCPUs (Intel Xeon).", "rev-vdW-DF2 single point of a molecule in our DFT code, with a search for lower electronic states, 2 runs (3 to 5 atoms): 10 to 12 s each on 8 vCPUs (AMD EPYC, AMD EPYC 9755).", "RPBE single point of a molecule in our DFT code, with a search for lower electronic states, 2 runs (3 to 5 atoms): 7 to 9 s each on 8 vCPUs (AMD EPYC).", "HSE06-D3(BJ) single point of a molecule in our DFT code, with a search for lower electronic states, 2 runs (3 to 5 atoms): 9 to 16 s each on 8 vCPUs (AMD EPYC).", "ωB97M-V single point of a molecule in our DFT code, with a search for lower electronic states, 2 runs (3 to 5 atoms): 36 to 42 s each on 8 vCPUs (AMD EPYC).", "rev-vdW-DF2 single point in our DFT code, with a search for lower electronic states (126 atoms): 97 s on 16 vCPUs (AMD EPYC).", "RPBE single point in our DFT code, with a search for lower electronic states (126 atoms): 88 s on 16 vCPUs (AMD EPYC).", "HSE06-D3(BJ) single point in our DFT code, with a search for lower electronic states (126 atoms): 38 s on one H200.", "ωB97M-V single point in our DFT code, with a search for lower electronic states (126 atoms): 80 s on one H200.", "rev-vdW-DF2 single points on 4 structures in our DFT code, with a search for lower electronic states (131 atoms): 480 s on 16 vCPUs (AMD EPYC).", "RPBE single points on 4 structures in our DFT code, with a search for lower electronic states (131 atoms): 855 s on 16 vCPUs (AMD EPYC 9755).", "HSE06-D3(BJ) single points on 4 structures in our DFT code, with a search for lower electronic states (131 atoms): 137 s on one H100.", "ωB97M-V single points on 4 structures in our DFT code, with a search for lower electronic states (131 atoms): 365 s on one H100.", "r²SCAN+rVV10 force constants by finite differences in our DFT code, 5 runs (126 to 131 atoms): 685 to 4,086 s each on 16 vCPUs (AMD EPYC, Intel Xeon, Intel Xeon 6975P-C).", "r²SCAN+rVV10 force constants by finite differences in our DFT code, 2 runs (3 to 5 atoms): 31 to 65 s each on 8 vCPUs (AMD EPYC)."]}